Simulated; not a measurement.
{"formula": "VAgAu2", "space_group": "P4/mmm", "property": "relaxed structure and formation energy", "method": {"name": "r²SCAN", "program": "our DFT code", "known_error": "On magnetic metals in our tests, it missed measured formation enthalpies by 0.08 eV per atom and volumes by 2% on average. Its competing phases and elements may have used any of our builds. Put on one zero, their energies agreed within 0.13 meV per atom in nine of ten, but about one magnetic run in fifty ended in another state."}, "notes": ["A learned potential took the relaxation's first steps, and DFT finished it. No distortion of lower symmetry was looked for, except any that an order of spins or orbitals brings, so the crystal may be unstable against one.", "The values with spin–orbit coupling rest on a further run, with no atom moved and the spins started along c. All the others leave it out. In our tests on six compounds, our DFT code and VASP differed by 0.01 eV per atom on average in the coupling's effect on the formation energy.", "The hull is built from a list of measured and predicted phases of these elements, in the same method. Most of those were relaxed by a learned potential and then loosely by DFT, which in a few left the potential's cell as it was.", "In our tests the cohesive energies of 22 transition metals missed by 0.4 eV per atom on average, and a compound carries its elements' errors in proportion.", "The states at the Fermi level are averaged over about 0.1 eV.", "The formation energy is relative to bcc V, fcc Ag and fcc Au.", "Our list of phases has no other structure of this formula, so none was compared.", "r²SCAN can give a metal moments that are too large, or that the real one lacks, and can choose the wrong order."], "values": {"formation_energy_eV_per_atom": -0.127, "energy_above_hull_meV_per_atom": 1, "cohesive_energy_eV_per_atom": 3.72, "band_gap_eV": 0.0, "states_at_fermi_level_per_eV_per_atom": 0.41, "unenhanced_sommerfeld_coefficient_mJ_per_K2_per_mol_of_atoms": 0.97, "density_g_per_cm3": 13.71, "volume_Å3_per_atom": 16.74, "magnetic_order": "antiferromagnetic", "kind_of_order_is_decided_in_this_method": true, "net_moment_μB_per_formula_unit": 0.0, "formation_energy_with_spin_orbit_eV_per_atom": -0.142, "band_gap_with_spin_orbit_eV": 0.0, "states_at_fermi_level_with_spin_orbit_per_eV_per_atom": 0.42, "dimensions_of_bonding": 3, "is_polar": false, "nearest_neighbours_Å": {"V–Au": 2.78, "Ag–Ag": 2.9}, "neighbours": {"V": "8 Au at 2.78 Å and 4 V at 2.90 Å [cuboctahedron]", "Ag": "4 Ag at 2.90 Å and 8 Au at 2.94 Å [cuboctahedron]", "Au": "4 V at 2.78 Å, 4 Au at 2.90 Å and 4 Ag at 2.94 Å [cuboctahedron]"}, "shortest_distances_of_other_pairs_Å": {"V–Ag": 3.99}, "lowest_mixture_of_other_formulas": [{"formula": "VAu2", "space_group": "Immm", "share_of_atoms": 0.6, "formation_energy_eV_per_atom": -0.168, "structure_is_from": "the Materials Project"}, {"formula": "Ag3Au", "space_group": "Pm-3m", "share_of_atoms": 0.333, "formation_energy_eV_per_atom": -0.059, "structure_is_from": "the Materials Project"}, {"formula": "V3Au", "space_group": "Pm-3n", "share_of_atoms": 0.067, "formation_energy_eV_per_atom": -0.121, "structure_is_from": "the Materials Project"}], "energy_above_that_mixture_meV_per_atom": 1}, "structure": {"cell": {"a": 2.898, "c": 7.974}, "sites": [["V", "1a", 0, 0, 0], ["Ag", "1b", 0, 0, 0.5], ["Au", "2h", 0.5, 0.5, 0.2362]], "relaxed_in": "r²SCAN", "before_relaxation": {"source": "a calculated one from the Alexandria database", "space_group": "P4/mmm", "cell": {"a": 2.857, "c": 8.221}, "sites": [["V", "1a", 0, 0, 0], ["Ag", "1b", 0, 0, 0.5], ["Au", "2h", 0.5, 0.5, 0.2316]]}}, "run_times": {"relaxation_and_ground_state": ["The learned potential PET-OMat, first guess at the structure, which DFT may not use (4 atoms): 9 s on 4 vCPUs (AMD EPYC).", "Our DFT code, r²SCAN single point, 13 runs: from 5 s (4 atoms, 432 k-points, light settings) to 38 s (8 atoms, 648 k-points, spin-polarised) on 4 vCPUs (Intel Xeon), summing to 3.8 min.", "Our DFT code, r²SCAN single point, 3 runs (16 atoms, spin-polarised, light settings): from 7 s to 19 s (both of those: 144 k-points) on 16 vCPUs, summing to 40 s.", "Our DFT code, r²SCAN relaxation, 2 runs (4 atoms, 588 k-points, spin-polarised): 22 s (2 steps) and 26 s (6 steps) on 4 vCPUs (Intel Xeon).", "Our DFT code, r²SCAN relaxation, 3 runs (spin-polarised): from 10 s (8 atoms, 294 k-points, 5 steps) to 19 s (4 atoms, 2,904 k-points, 6 steps) on 16 vCPUs (AMD EPYC), summing to 42 s.", "Our DFT code, r²SCAN single point with band energies (8 atoms, 648 k-points, bands at 160 k-points, spin-polarised): 22 s on 16 vCPUs (Intel Xeon).", "Our DFT code, r²SCAN single point with density of states (8 atoms, 128 k-points, 1,024-point k-mesh for the density of states, spin-polarised): 48 s on 4 vCPUs (Intel Xeon).", "Our DFT code, r²SCAN+SOC single point with density of states (8 atoms, 128 k-points, 1,024-point k-mesh for the density of states): 26 s on 16 vCPUs (AMD EPYC).", "Together these used 57 vCPU-minutes."]}}